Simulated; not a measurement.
{"formula": "TlSc(BO3)2", "space_group": "R-3", "property": "effective masses", "method": {"name": "r²SCAN without spin–orbit coupling or phonons, as the bare bands' conductivity masses, averaged over each edge's carriers at 300 K", "program": "The DFT code and BoltzTraP2 26.3.1", "known_error": "In our tests against HSE06 with spin–orbit coupling, r²SCAN's mean masses were 8% off for the electrons of 12 semiconductors and 13% off for the holes of nine, which were mostly too light."}, "notes": ["A carrier's mass is the harmonic mean over directions.", "The distance to the next band is the least at one k-point, among the states within 0.1 eV of the edge.", "Coordinates of k are in the reciprocal axes of the conventional cell.", "The remaining notes are on the crystal's structure and ground state.", "The gap in r²SCAN is typically 20 to 30% too narrow, by our tests."], "values": {"electron_mass_mₑ": 1.0, "electron_masses_by_direction_mₑ": {"in the ab plane": 0.8, "along c": 2.1}, "electron_density_of_states_mass_mₑ": 1.0, "effective_density_of_conduction_states_at_300_K_per_cm3": 2.6e+19, "conduction_bottom_at": "Γ", "distance_to_the_next_conduction_band_eV": 2.47, "hole_mass_mₑ": 1.5, "hole_masses_by_direction_mₑ": {"in the ab plane": 1.2, "along c": 2.5}, "hole_density_of_states_mass_mₑ": 3.6, "effective_density_of_valence_states_at_300_K_per_cm3": 1.7e+20, "valence_top_at": "zone-boundary point k = (0.5, 0, 0.5)", "distance_to_the_next_valence_band_eV": 0.41}, "structure": {"cell": {"a": 4.878, "c": 15.636}, "sites": [["Tl", "3a", 0, 0, 0], ["Sc", "3b", 0, 0, 0.5], ["B", "6c", 0, 0, 0.2478], ["O", "18f", 0.0212, 0.2921, 0.2473]], "relaxed_in": "r²SCAN", "starting_structure": "a calculated one, made by putting other elements into a structure from the Materials Project or the Crystallography Open Database and relaxing it with the learned potential PET-OMat"}, "ground_state": {"method": "r²SCAN", "program": "dft", "energy_above_hull_meV_per_atom": 0, "magnetic_order": "none"}, "run_times": {"this_property": ["r²SCAN single point with band energies (10 atoms, 98 k-points, bands at 114 k-points): 8 s on 4 vCPUs (Intel Xeon).", "r²SCAN single point with band energies, 4 runs (10 atoms, 98 k-points): from 5 s (bands at 291 k-points) to 8 s (bands at 320 k-points) on 16 vCPUs (Intel Xeon), summing to 27 s.", "BoltzTraP2, band interpolation and Boltzmann transport (10 atoms, 3 bands, 626 irreducible k-points): 8 s on 4 vCPUs (Intel Xeon).", "Together these used 8.3 vCPU-minutes."]}}